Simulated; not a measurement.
{"formula": "NaLiMgSe2", "space_group": "P3m1", "property": "spin–orbit splittings at the band edges", "method": {"name": "r²SCAN with spin–orbit coupling", "program": "dft", "known_error": "In our tests on 11 semiconductors with no atom heavier than tellurium, r²SCAN's split-off energies were typically 5% under the measured ones (in Carrier and Wei, arXiv:cond-mat/0403409), while its gaps are usually too narrow, and its spin splittings have had only one test against measurement (Sakano et al., arXiv:1205.3005)."}, "notes": ["The bands, and so the gap, were made self-consistent with spin–orbit coupling, with no atom moved.", "The remaining notes are on the crystal's structure and ground state.", "The gap in r²SCAN is typically 20 to 30% too narrow, by our tests."], "structure": {"cell": {"a": 4.255, "c": 7.11}, "sites": [["Na", "1a", 0, 0, 0], ["Li", "1b", "1/3", "2/3", 0.315], ["Mg", "1c", "2/3", "1/3", 0.5903], ["Se", "1b", "1/3", "2/3", 0.7135], ["Se", "1c", "2/3", "1/3", 0.2338]], "relaxed_in": "r²SCAN", "starting_structure": "a calculated one, made by putting other elements into a structure from the Materials Project or the Crystallography Open Database and relaxing it with the learned potential PET-OMat"}, "values": {"r²SCAN_gap_without_the_coupling_eV": 2.83, "r²SCAN_gap_with_the_coupling_eV": 2.71, "valence_top_at": "Γ", "conduction_bottom_at": "Γ", "valence_split_off_energy_eV": 0.32, "valence_spin_splitting_meV": 0, "valence_spin_splitting_coefficient_α_eV_Å": "under 0.05", "conduction_spin_splitting_meV": 0, "conduction_spin_splitting_coefficient_α_eV_Å": "under 0.05"}, "ground_state": {"method": "r²SCAN", "program": "dft", "energy_above_hull_meV_per_atom": 0, "magnetic_order": "none"}, "notes_on_the_results": {"notes": ["Without the coupling, the valence edge at Γ has three levels within 263 meV. With it, the second pair of levels there lies 146 meV lower than the first, and the third 473 meV lower. That fits one threefold level which the crystal field has split, with a split-off energy of 323 meV, though the levels' orbitals weren't examined.", "Without the coupling, the conduction edge isn't a threefold level that lies clear of the other bands, so it gets no split-off energy.", "Spins at the valence edge: the band's two branches lie within 1 meV of each other. Near Γ they have no splitting that is linear in k, or one with a coefficient under 0.05 eV Å.", "Spins at the conduction edge: the band's two branches lie within 1 meV of each other. Near Γ they have no splitting that is linear in k, or one with a coefficient under 0.05 eV Å."]}, "run_times": {"this_property": ["r²SCAN+SOC single point with band energies (5 atoms, 108 k-points, with a search for the band edges over many further k-points): 9 s on 16 vCPUs (Intel Xeon)."]}}